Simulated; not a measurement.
{"formula": "Ta2Pt9Cu", "space_group": "P4/mmm", "property": "relaxed structure and formation energy", "method": {"name": "r²SCAN", "program": "our DFT code", "known_error": "On alloys and other crystals with few anions or none in our tests, it missed measured formation enthalpies by 0.05 eV per atom and volumes by 1.5% on average. Its competing phases and elements may have used any of our builds. Put on one zero, their energies agreed within 0.13 meV per atom in nine of ten, but about one magnetic run in fifty ended in another state."}, "notes": ["A learned potential took the relaxation's first steps, and DFT finished it. No distortion of lower symmetry was looked for, except any that an order of spins or orbitals brings, so the crystal may be unstable against one.", "The values with spin–orbit coupling rest on a further run, with no atom moved. All the others leave it out. In our tests on six compounds, our DFT code and VASP differed by 0.01 eV per atom on average in the coupling's effect on the formation energy.", "The hull is built from a list of measured and predicted phases of these elements, in the same method. Most of those were relaxed by a learned potential and then loosely by DFT, which in a few left the potential's cell as it was.", "In our tests the cohesive energies of 22 transition metals missed by 0.4 eV per atom on average, and a compound carries its elements' errors in proportion.", "The states at the Fermi level are averaged over about 0.1 eV.", "A label such as Pt1 counts that element's sites, in the structure's order.", "The formation energy is relative to bcc Ta, fcc Pt and fcc Cu.", "Our list of phases has no other structure of this formula, so none was compared."], "structure": {"cell": {"a": 3.957, "c": 11.689}, "sites": [["Ta", "2g", 0, 0, 0.3222], ["Pt", "1c", 0.5, 0.5, 0], ["Pt", "2e", 0, 0.5, 0.5], ["Pt", "2h", 0.5, 0.5, 0.334], ["Pt", "4i", 0, 0.5, 0.1668], ["Cu", "1a", 0, 0, 0]], "relaxed_in": "r²SCAN", "before_relaxation": {"source": "a calculated one from the Alexandria database", "space_group": "P4/mmm", "cell": {"a": 3.99, "c": 11.805}, "sites": [["Ta", "2g", 0, 0, 0.3228], ["Pt", "1c", 0.5, 0.5, 0], ["Pt", "2e", 0, 0.5, 0.5], ["Pt", "2h", 0.5, 0.5, 0.3343], ["Pt", "4i", 0, 0.5, 0.1675], ["Cu", "1a", 0, 0, 0]]}}, "values": {"formation_energy_eV_per_atom": -0.588, "energy_above_hull_meV_per_atom": 7, "cohesive_energy_eV_per_atom": 6.5, "band_gap_eV": 0.0, "states_at_fermi_level_per_eV_per_atom": 0.44, "unenhanced_sommerfeld_coefficient_mJ_per_K2_per_mol_of_atoms": 1.03, "density_g_per_cm3": 19.79, "volume_Å3_per_atom": 15.25, "magnetic_order": "none", "formation_energy_with_spin_orbit_eV_per_atom": -0.57, "band_gap_with_spin_orbit_eV": 0.0, "states_at_fermi_level_with_spin_orbit_per_eV_per_atom": 0.45, "dimensions_of_bonding": 3, "is_polar": false, "nearest_neighbours_Å": {"Ta–Pt": 2.69, "Pt–Pt": 2.77, "Pt–Cu": 2.78}, "neighbours": {"Ta": "12 Pt (4 at 2.69, 4 at 2.80 and 4 at 2.87 Å) [cuboctahedron]", "Pt1": "8 Pt at 2.78 Å and 4 Cu at 2.80 Å [cuboctahedron]", "Pt2": "8 Pt (4 at 2.77 and 4 at 2.80 Å) and 4 Ta at 2.87 Å [cuboctahedron]", "Pt3": "8 Pt (4 at 2.77 and 4 at 2.78 Å) and 4 Ta at 2.80 Å [cuboctahedron]", "Pt4": "2 Ta at 2.69 Å, 8 Pt (4 at 2.78 and 4 at 2.80 Å) and 2 Cu at 2.78 Å [cuboctahedron]", "Cu": "12 Pt (8 at 2.78 and 4 at 2.80 Å) [cuboctahedron]"}, "shortest_distances_of_other_pairs_Å": {"Ta–Cu": 3.77, "Ta–Ta": 3.96, "Cu–Cu": 3.96}, "lowest_mixture_of_other_formulas": [{"formula": "TaPt6Cu", "space_group": "P4/mmm", "share_of_atoms": 0.667, "formation_energy_eV_per_atom": -0.507, "structure_is_by_analogy": true}, {"formula": "TaPt3", "space_group": "P2_1/m", "share_of_atoms": 0.333, "formation_energy_eV_per_atom": -0.769, "structure_is_from": "the Materials Project"}], "energy_above_that_mixture_meV_per_atom": 7}, "notes_on_the_results": {"notes": ["The relaxed crystal is itself among the listed phases, one from Alexandria.", "No lower state came from starting with parallel or opposed spins."]}, "run_times": {"relaxation_and_ground_state": ["The learned potential PET-MAD, first guess at the structure, which DFT may not use (12 atoms): 11 s on 4 vCPUs (Intel Xeon).", "Our DFT code, r²SCAN single point, 9 runs (12 atoms): from 11 s (243 k-points, light settings) to 24 s (243 k-points, spin-polarised, light settings) on 4 vCPUs, summing to 2.5 min.", "Our DFT code, r²SCAN single point, 3 runs (24 atoms, spin-polarised, light settings): from 12 s (100 k-points) to 21 s (128 k-points) on 16 vCPUs (AMD EPYC), summing to 48 s.", "Our DFT code, r²SCAN relaxation (12 atoms, 196 k-points, 5 steps): 10 s on 16 vCPUs (AMD EPYC).", "Our DFT code, r²SCAN single point with band energies (12 atoms, 256 k-points, bands at 126 k-points): 12 s on 16 vCPUs (AMD EPYC).", "Our DFT code, r²SCAN single point with density of states (12 atoms, 128 k-points, 1,024-point k-mesh for the density of states): 10 s on 16 vCPUs (AMD EPYC).", "Our DFT code, r²SCAN+SOC single point with density of states (12 atoms, 128 k-points, 1,024-point k-mesh for the density of states): 31 s on 16 vCPUs (AMD EPYC).", "Together these used 40 vCPU-minutes."]}}